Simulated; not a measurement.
{"step": "RuH2(PF3)2* → RuH2(PF3)* + PF3*", "face": "CsCl-type RuSi(110)", "about": "Part of a network of reactions for the thermal atomic layer deposition of RuSi on itself. The slab was cut from the crystal at rev-vdW-DF2's lattice (a = 2.931 Å), and is 6.3 Å thick, with its lowest 50% of atoms held and Ru and Si outermost. In rev-vdW-DF2 it had the lowest surface energy of 8 endings of 5 low-index faces that aren't polar, each in its smallest cell, at chemical potentials midway between those of the film's equilibria with its two neighbouring solids. In rev-vdW-DF2's tests of this slab with Cl, CO and an adatom, a finer k-mesh than the energies' moved an energy of adsorption by up to 0.03 eV (1.5%), a wider cell (where the site was the same) by 0.02 eV (1.1%), and more held layers by 0.04 eV (2.2%), where the percentages are of those energies' mean size. The film is taken to be this form of the crystal, though it may grow in another, or be amorphous.", "method": "Plane-wave PAW DFT in our DFT code. rev-vdW-DF2 made the structures and vibrations, from starts that learned potentials proposed, and r²SCAN+rVV10, optB88-vdW and RPBE are single points on those structures. optB88-vdW is close kin to rev-vdW-DF2, so their agreement shows little, and RPBE has no dispersion, so it binds large fragments too weakly. A star marks what is adsorbed. Each fragment is alone in its cell on a clean face, where a film that grows is crowded and rough. Energies are electronic, with no zero-point energy unless they say so. The slab is Ru32Si32, with its lowest 32 atoms held, in a cell of 0.97 nm² by 25 Å, with a dipole correction. Its k-mesh is 2×2 shifted for structures and 3×3 for energies, which are extrapolated from a Gaussian smearing of 0.2 eV. Each energy had a search for lower electronic states. rev-vdW-DF2's also tested for a magnet, and the other methods have spin only where it found one. Wavenumbers are with the slab held still, so by the reduced mass the stretch of a bond to one of its atoms is too low, by up to about half where that atom is much the lighter. Reactants and products are each at their lowest found, and apart, from runs that aren't among those timed here. Atoms count as bonded within 1.22 times the sum of their covalent radii plus 0.1 Å, and hollows of different stacking aren't told apart.", "search": "The learned potential PET-MAD began 18 scans and 40 guesses with the bonds half made, and refined the lowest, which it also tried at 24 other places. Another learned potential climbed from 32 copies of the lowest tops. DFT tried 3 of the lowest paths, and a lower one may exist. Moves between sites and conformers are taken to be faster than the step. One calculator jumped between all these structures, which is the likely cause of any warning on its trajectory's energy.", "known_errors": ["Against 15 barriers of small molecules on Ru, Rh, Ir and NiAl, derived from measurements (three are those of functionals that match molecular beams, one of them RPBE), the mean absolute error was 0.41 eV (46% of the mean size) in rev-vdW-DF2, 0.50 (55%) in r²SCAN+rVV10, 0.35 (39%) in optB88-vdW and 0.16 (18%) in RPBE. On average rev-vdW-DF2 put the 7 from the gas 0.56 eV (77%) too low, the 5 splittings on the surface 0.29 eV (31%) too low and the 3 recombinations 0.28 eV (22%) too high. In rev-vdW-DF2, 29 differences between them of over 0.2 eV (0.87 on average) were 58% off, and 86% had the right sign. So rev-vdW-DF2 missed our pass mark (0.2 eV and 25%, with differences under 50% off and 85% right in sign). RPBE met it. Trends between faces are barely tested. No measured case had a halogen, a precursor or a large ligand, or was on Mo or a silicide.", "In all 26 whole reactions that were checked against tabulated enthalpies (of metal halides, carbonyls and RuO₄), all four methods put the way from the gaseous precursor to the film too far uphill, by a mean 1.6 to 1.9 eV a molecule (47% to 57% of the mean size). Their spread doesn't show this error, and how it's shared among the steps is unknown.", "A random 162 steps were searched again on PET-MAD alone, about three times as hard and from another seed. In rev-vdW-DF2 its top was over 0.1 eV lower (about 14% of a typical barrier) in 24, and that much higher in 11. Only 10 of the lower ones were converged saddles that lead to the products, and those were at most 0.5 eV lower.", "As a test of the program alone, VASP made r²SCAN+rVV10 single points on the same structures for 1099 steps of smaller fragments without spin. Its barriers differed from our DFT code's by a mean 0.004 eV (0.6% of their mean size), and by at most 0.03."], "outcome": "The top is a saddle that was converged on DFT's forces, with a negative curvature along its mode. DFT relaxations from its two sides gave the structures before and after it. Those could stop at 0.05 eV/Å, so either may be a shelf and no true minimum.", "top_above_the_reactants_eV": {"rev-vdW-DF2": 0.97, "r²SCAN+rVV10": 1.03, "optB88-vdW": 0.99, "RPBE": 1.04, "range": "0.07 eV, 7% of their mean size (0.06 eV without RPBE)"}, "reaction_energy_eV": {"rev-vdW-DF2": 0.0, "r²SCAN+rVV10": 0.01, "optB88-vdW": 0.02, "RPBE": 0.02, "range": "0.02 eV, of values near zero (0.02 eV without RPBE)", "signs": "too near zero to tell"}, "rates": {"about": "By transition-state theory, at kT/h over the highest in free energy of the top and the two sides, with no tunnelling, diffusion or count of equivalent paths. Where two fragments meet, a constant is per site, and is to be multiplied by both coverages. The adsorbate's atoms vibrate harmonically on a rigid slab, with imaginary modes and those under 50 cm⁻¹ raised to that, which understates the entropy of what is loosely bound.", "°C": [200, 300, 400], "forward": {"rev-vdW-DF2_zero_point_change_to_the_top_eV": 0.02, "rev-vdW-DF2_prefactor_over_the_top_at_300_°C_per_s": "1.3e+12", "log10_rate_constant_per_s": {"rev-vdW-DF2": [1.6, 3.4, 4.7], "r²SCAN+rVV10": [0.8, 2.8, 4.2], "optB88-vdW": [1.3, 3.2, 4.5], "RPBE": [0.8, 2.8, 4.2], "range": [0.8, 0.6, 0.5], "range_without_RPBE": [0.8, 0.6, 0.5]}}, "backward": {"rev-vdW-DF2_zero_point_change_to_the_top_eV": 0.0, "rev-vdW-DF2_prefactor_over_the_top_at_300_°C_per_s": "1.5e+12", "log10_rate_constant_per_s": {"rev-vdW-DF2": [1.8, 3.6, 4.9], "r²SCAN+rVV10": [1.2, 3.1, 4.5], "optB88-vdW": [1.7, 3.6, 4.9], "RPBE": [1.2, 3.2, 4.5], "range": [0.6, 0.5, 0.4], "range_without_RPBE": [0.6, 0.5, 0.4]}}}, "in_rev-vdW-DF2": {"apart": {"RuH2(PF3)2*": "Ru to 2 Ru and 2 Si; H to 1 Ru (×2)", "RuH2(PF3)*": "Ru to 2 Ru and 2 Si; H to 1 Ru (×2)", "PF3*": "P to 1 Ru"}, "along_the_path": {"before": {"eV_against_the_top_on_the_structures_mesh": -0.18, "parting_Ru1–P3_Å": 2.43, "bonded": "Ru to 2 Ru and 2 Si; P to 1 Ru; H to 1 Ru"}, "top": {"eV_against_the_top_on_the_structures_mesh": 0.0, "parting_Ru1–P3_Å": 2.94, "bonded": "Ru to 2 Ru and 2 Si; P to 1 Ru; H to 1 Ru"}, "after": {"eV_against_the_top_on_the_structures_mesh": -0.09, "parting_Ru1–P3_Å": 3.31, "bonded": "Ru to 2 Ru and 2 Si; P to 1 Ru; H to 1 Ru"}}, "at_the_top": {"bonds_to_the_slab_Å": {"Ru1–Si(s)": [2.35, 2.44], "Ru1–Ru(s)": [2.69, 2.97], "P3–Ru(s)": [2.24], "H11–Ru(s)": [1.91]}, "own_bonds_Å": {"Ru1–P3": 2.94, "F2–P3": 1.58, "P3–F4": 1.59, "P3–F5": 1.61, "Ru1–P7": 2.21, "F6–P7": 1.57, "P7–F8": 1.57, "P7–F9": 1.58, "Ru1–H10": 1.6, "Ru1–H11": 1.69}, "bader_charge_e": -0.51, "bader_charges_e": {"Ru1": -0.17, "F2": -0.8, "P3": 2.29, "F4": -0.81, "F5": -0.81, "F6": -0.79, "P7": 2.43, "F8": -0.79, "F9": -0.79}, "work_function_eV": {"clean": 5.14, "with_it": 5.49}, "d_band_centre_of_the_bonded_atoms_when_clean_eV": -1.33, "largest_move_of_a_slab_atom_Å": 0.31, "wavenumbers_cm-1": "27i 30 37 46 73 79 84 118 124 177 183 195 198 212 268 309 340 356 388 435 484 496 540 629 724 778 819 830 839 849 868 1597 1982", "structure_Å": "Ru1 0.00 0.00 1.74; F2 -1.73 2.39 3.33; P3 -2.50 1.44 2.33; F4 -2.80 0.18 3.24; F5 -3.92 2.12 2.65; F6 -0.38 0.50 5.05; P7 0.42 -0.23 3.90; F8 1.86 0.17 4.37; F9 0.36 -1.69 4.48; H10 0.22 1.51 2.23; H11 1.34 -1.02 1.75; Si(s) -1.23 -1.17 -0.01; Si(s) 0.68 1.46 0.03; Ru(s) -2.09 1.34 0.12; Ru(s) 1.51 -1.17 -0.15"}}, "run_times": ["a search for a fragment's poses with the learned potential PET-MAD (75 atoms): 525 s on 16 vCPUs (AMD EPYC).", "a search for a step's saddles with the learned potential PET-MAD (75 atoms): 666 s on 16 vCPUs (Intel Xeon).", "rev-vdW-DF2 search for a saddle and its ends in our DFT code, with the learned potential PET-MAD choosing the steps, 2 runs (75 atoms): 857 to 863 s each on 16 vCPUs (Intel Xeon).", "rev-vdW-DF2 relaxation of a slab in our DFT code (64 atoms): 22 s on 16 vCPUs (AMD EPYC).", "rev-vdW-DF2 single point on a slab in our DFT code, with a search for lower electronic states, 3 runs (64 to 75 atoms): 13 to 245 s each on 16 vCPUs (AMD EPYC, Intel Xeon).", "r²SCAN+rVV10 single point on a slab in our DFT code, with a search for lower electronic states, 2 runs (64 to 75 atoms): 79 to 110 s each on 16 vCPUs (AMD EPYC).", "optB88-vdW single point on a slab in our DFT code, with a search for lower electronic states, 2 runs (64 to 75 atoms): 22 to 39 s each on 16 vCPUs (AMD EPYC).", "RPBE single point on a slab in our DFT code, with a search for lower electronic states, 2 runs (64 to 75 atoms): 19 to 99 s each on 16 vCPUs (AMD EPYC, Intel Xeon).", "searches for saddles and their ends with a learned potential, and not DFT (75 atoms): 24 s on one shared H100.", "rev-vdW-DF2 force constants of an adsorbate by finite differences in our DFT code, 2 runs (75 atoms): 423 to 783 s each on 16 vCPUs (AMD EPYC, Intel Xeon)."]}